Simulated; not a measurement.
{"formula": "MnPd4Pt4", "space_group": "I4/mmm", "property": "magnetic moments under pressure", "method": {"name": "r²SCAN, from cells of slightly less and more volume with the shape and atoms relaxed, at 0 K", "program": "dft", "known_error": "In our tests of r²SCAN on three strongly magnetic metals, the net moment's fall with pressure was within 12% of the measured one in two of them, but three times too small in YFe₂, and in 29 crystals whose d ln m/d ln V was 1 or more, another meta-GGA found no magnetic order in half, and typically differed by a factor of two in the rest."}, "notes": ["The values leave out spin–orbit coupling.", "The remaining notes are on the crystal's structure and ground state.", "r²SCAN can give a metal moments that are too large, or that the real one lacks, and can choose the wrong order."], "structure": {"cell": {"a": 8.293, "c": 3.932}, "sites": [["Mn", "2a", 0, 0, 0], ["Pd", "8i", 0.3302, 0, 0], ["Pt", "8h", 0.3358, 0.3358, 0]], "relaxed_in": "r²SCAN", "starting_structure": "a calculated one from the Alexandria database"}, "values": {"log_moment_slope_with_log_volume": 1.28, "hydrostatic_bulk_modulus_GPa": 205}, "ground_state": {"method": "r²SCAN", "program": "dft", "energy_above_hull_meV_per_atom": 20, "magnetic_order": "ferromagnetic"}, "notes_on_the_results": {"notes": ["With 2% less and more volume (steps of 0.02 in ln V), and the shape and atoms relaxed, in the same magnetic order, the pressure changes by +4.32 and −3.88 GPa, which is a bulk modulus of 205 GPa. Each 1% of volume changes a by 0.32% and c by 0.36%.", "The integral of the spin density's size, which is 0.74 μB per atom, changes by −2.55% when squeezed and by +2.55% when stretched, so d ln m/d ln V is 1.28. The net moment changes by −0.174 and +0.169 μB per formula unit."]}, "run_times": {"this_property": ["r²SCAN relaxation in a fixed cell, 7 runs (9 atoms, 648 k-points, spin-polarised): from 14 s (1 step) to 20 s (3 steps) on 16 vCPUs, summing to 2.0 min."]}}